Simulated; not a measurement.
{"material": "amorphous La₄₉Hf₃₁Al₂₀ oxide", "nominal_atomic_percent": {"Al": 7.53, "Hf": 11.68, "La": 18.46, "O": 62.34}, "how_its_cells_were_made": "The learned potential PET-MAD-S 1.6 cooled 6 melts of about 100 atoms (starting temperature 4300 to 4500 K) at 95 to 98 K/ps, with its pressure corrected to DFT's, to 45% of their starting temperature, and then to 300 K in a few ps. VASP, in r²SCAN+rVV10 without spin, then relaxed each glass's atoms and volume at 0 K. Springs kept the hot anions from pairing. So fast a quench leaves more disorder than a real glass has, and the composition may really crystallise or unmix.", "cell": "Number 2 of 6. One cell's values scatter about the glass's.", "atoms_in_the_cell": {"Al": 8, "Hf": 11, "La": 18, "O": 61}, "structure": {"method": "A learned potential's quench, last relaxed in r²SCAN+rVV10 by our DFT code.", "cubic_cell_side_angstrom": 11.15, "positions_angstrom": {"Al": [[5.48, 1.06, 6.97], [8.86, 8.15, 2.98], [2.58, 4.57, 2.23], [3.19, 7.11, 3.66], [6.54, 2.81, 3.27], [10.8, 4.16, 7.79], [7.29, 8.38, 5.23], [7.95, 1.49, 5.51]], "Hf": [[6.76, 1.28, 0.42], [1.11, 3.92, 10.86], [8.51, 11.09, 2.77], [8.77, 4.55, 5.05], [3.44, 1.99, 4.46], [0.1, 6.59, 2.82], [0.99, 9.7, 8.55], [7.86, 3.34, 8.49], [6.97, 9.14, 0.49], [2.31, 6.15, 8.92], [2.93, 1.04, 0.9]], "La": [[0.04, 2.45, 2.91], [3.45, 7.91, 0.43], [8.27, 10.22, 8.21], [3.47, 8.74, 6.36], [4.65, 10.69, 9.51], [10.91, 0.88, 6.01], [5.24, 10.22, 3.55], [10.46, 7.63, 6.3], [1.74, 4.9, 5.65], [5.08, 4.65, 6.32], [2.27, 2.0, 8.11], [8.4, 4.28, 0.71], [1.07, 9.98, 3.06], [6.07, 6.01, 2.98], [6.66, 6.54, 9.52], [10.52, 7.87, 10.79], [10.52, 1.13, 10.4], [4.78, 3.8, 10.44]], "O": [[10.28, 0.26, 3.57], [1.03, 9.2, 6.44], [5.13, 3.34, 4.14], [3.84, 0.96, 2.74], [11.11, 3.33, 9.28], [6.25, 2.86, 1.58], [5.45, 8.59, 10.37], [9.46, 6.72, 1.85], [7.12, 2.8, 10.31], [2.04, 8.12, 9.46], [0.87, 5.85, 10.43], [1.09, 0.81, 1.77], [5.82, 8.2, 1.94], [6.82, 2.25, 6.64], [3.22, 8.87, 3.7], [4.02, 6.19, 10.04], [1.8, 1.75, 10.45], [1.65, 0.99, 4.62], [0.34, 0.42, 8.19], [7.05, 5.27, 5.6], [7.83, 4.09, 3.25], [0.51, 5.71, 7.58], [6.43, 5.52, 0.46], [3.2, 6.45, 7.12], [10.42, 8.58, 8.39], [4.6, 0.63, 5.49], [7.08, 10.79, 10.35], [10.44, 8.32, 3.82], [7.81, 9.57, 3.97], [5.59, 8.71, 5.37], [0.08, 10.04, 10.42], [0.51, 3.11, 6.63], [7.87, 7.11, 4.05], [9.17, 4.29, 7.12], [2.9, 3.49, 0.9], [8.17, 8.13, 10.37], [8.85, 9.36, 1.62], [8.52, 4.93, 9.66], [4.33, 6.26, 4.64], [3.25, 3.14, 6.17], [8.73, 0.1, 6.15], [1.03, 7.97, 1.64], [10.67, 3.11, 0.73], [8.69, 1.31, 1.26], [0.89, 4.96, 1.88], [8.21, 8.29, 6.69], [9.27, 2.57, 5.0], [2.25, 3.56, 3.63], [6.59, 10.84, 1.74], [2.59, 4.11, 9.23], [6.08, 4.46, 8.45], [2.9, 10.39, 8.02], [4.58, 1.75, 8.31], [3.22, 10.29, 0.49], [6.07, 10.68, 7.63], [1.59, 6.8, 4.26], [3.47, 6.11, 2.18], [8.84, 1.57, 8.69], [10.49, 5.42, 4.52], [7.19, 1.25, 3.91], [4.75, 1.37, 11.06]]}}, "density": {"method": "The volume that VASP's r²SCAN+rVV10 gave after the learned potential's quench.", "known_error": "It was 4% from the measured density (root mean square) in 45 oxide glasses and dense films.", "g_per_cm3": 6.78}, "thermal_conductivity": {"method": "Calculated by the harmonic theory of Allen and Feldman, in r²SCAN+rVV10 without spin, by our plane-wave PAW DFT code. That relaxed the cell's atoms again at its volume, to 0.003 eV/Å, and found its force constants by perturbation theory, at 500 eV and Γ. They were interpolated to 4×4×4 wavevectors, with the long-ranged forces of the Born charges. A mode's diffusivity sums its couplings to the others by the heat flux, and we gave that sum's delta function a Gaussian's standard deviation of 1 meV, which is four spacings of the lower half of the modes. The modes have Bose–Einstein statistics, and the structure is frozen at every temperature. Anharmonicity, the long free paths of sound waves, any electrons' heat and a film's interfaces are left out.", "known_error": "It usually reads low, and it failed its check on films. For about 55 bulk oxide glasses at room temperature, it gave a median 0.8 of the measured value, and 0.65 to 1.1 for eight in ten. About a quarter of those were measured as diffusivities, which we multiplied by our own heat capacities. For 19 oxide and nitride films the median was 0.8 too, but that range was 0.5 to 1.6, and it predicted the changes between one laboratory's films no better than assuming none. In–Zn and In–Ga–Zn oxides read 0.45 to 0.75, and no oxide of Hf or Zr could be checked. Other temperatures are nearly unchecked, and the cold values can be much lower still, as Si₃N₄'s was at 100 K.", "at_300_k_w_per_m_k": 0.719, "along_x_y_and_z_at_300_k_w_per_m_k": [0.718, 0.715, 0.726], "by_temperature_w_per_m_k": {"100 K": 0.369, "150 K": 0.505, "200 K": 0.603, "250 K": 0.672, "300 K": 0.719, "400 K": 0.778, "500 K": 0.809, "600 K": 0.828}}, "dielectric_response": {"method": "Perturbation theory in r²SCAN+rVV10 by our DFT code, on a shifted 2×2×2 mesh, with the ions' part from the harmonic modes at Γ. One soft mode can dominate that part in a cell.", "known_error": "These weren't themselves checked against measurements. In 356 oxide cells both constants were a median 2% above those of a method in VASP, whose static constant erred by about 25% against measured oxides. That one was 1.6 to 1.8 times too high for five of nine films with much La or Zr, and only 0.4 to 0.6 of the four highest measured constants, those of Nb₂O₅, SrTa₂O₆, LaLuO₃ and a bismuth borate.", "electronic_dielectric_constant": 4.04, "static_dielectric_constant": 22.2, "mean_born_charges_e": {"Al": 2.75, "Hf": 4.82, "La": 4.13, "O": -2.45}}, "run_times": ["r²SCAN+rVV10 relaxation, perturbation theory with a field and Allen–Feldman sums in our DFT code (98 atoms): 688 s on 16 vCPUs (AMD EPYC)."]}